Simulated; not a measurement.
{"formula": "Y6MoO12", "space_group": "R-3", "property": "point defect", "of": {"defect": "Mn on Mo's site"}, "method": {"name": "r²SCAN supercell at one k-point, searched from several starting structures in PBEsol, corrected for its size, and set against HSE06's band edges, with the energies of the states that are stable or nearly so from a larger supercell of 152 atoms", "program": "VASP 6.6.1, with our DFT code for the band edges and the permittivity, and pydefect 0.10.1 for the correction", "known_error": "Twenty-nine levels of Ti to Cu, nearly all in tetrahedral semiconductors, were 0.2 eV from measured ones on average, but both in gaps of over 3.5 eV were 0.8 too high; formation energies were 0.5 eV off for Schottky and Frenkel pairs, nearly all in halides, and a like calculation of neutral oxygen vacancies was 0.8 eV off; those tests had no larger supercell."}, "notes": ["Charges from +1 to −3 were calculated, in a supercell of 76 atoms whose images lie 9.8 Å apart. There, at one mean-value k-point, away from Γ, VASP relaxed 29 defect structures with PBEsol, and then, with r²SCAN, the best at each charge that the defect held. A relaxation stops, often at its first step in the second functional, once it is predicted to gain under 4 meV more in the first or 8 meV in the second, and that gain is counted. One that runs out of steps may have up to 50 meV left. The size correction (after Kumagai and Oba) uses a static permittivity of 18 to 32 by axis.", "The remaining notes are on the crystal's structure and ground state.", "The gap in r²SCAN is typically 20 to 30% too narrow, by our tests."], "caution": "Some of these results are doubtful; see the notes after them.", "values": {"host_band_gap_eV": 3.64, "stable_charges": null, "transition_levels": [{"charges": "+1/0", "above_valence_band_eV": null, "below_conduction_band_eV": null}, {"charges": "0/-2", "above_valence_band_eV": null, "below_conduction_band_eV": null}], "formation_energy_with_fermi_level_at_valence_band_top_eV": {"+1": null, "0": null, "-2": 5.31}, "formation_energy_with_fermi_level_in_mid_gap_eV": 1.67, "growth_for_these_energies": {"favours_the_defect": "most", "chemical_potentials_from_elements_at_0_K_eV": {"Mn": -4.34, "Mo": -6.25}, "in_equilibrium_with": ["O₂ gas at 1000 K and 1 bar", "solid Y₂O₃ from the Materials Project", "solid Y₂Mn₂O₇ from the Materials Project"]}, "unpaired_electrons": {"+1": 2, "0": null, "-2": 3}}, "structure": {"cell": {"a": 9.75, "c": 9.326}, "sites": [["Y", "18f", 0.0424, 0.2551, 0.6439], ["Mo", "3a", 0, 0, 0], ["O", "18f", 0.032, 0.2235, 0.4003], ["O", "18f", 0.038, 0.1828, 0.8879]], "relaxed_in": "r²SCAN", "starting_structure": "a calculated one from the Materials Cloud three-dimensional crystals database, as copied in the data set Massive Atomic Diversity"}, "ground_state": {"method": "r²SCAN", "program": "our DFT code", "energy_above_hull_meV_per_atom": 0, "magnetic_order": "none"}, "notes_on_the_results": {"notes": ["Aligned by the mean electrostatic potential, HSE06's valence-band top lies 0.75 eV below r²SCAN's, and its conduction-band bottom 0.26 eV above r²SCAN's, whose gap is 2.64 eV with the supercell's settings. Unless it is said below, a deep level stays put while those edges move, so its depth changes by that edge's shift.", "With r²SCAN, VASP also relaxed the states that are stable or nearly so in a larger supercell, of 152 atoms whose images lie 12.9 Å apart, and corrected them likewise. That changed their energies by 0.00 eV at 0, 0.00 eV at −1, −0.02 eV at −2 and +0.37 eV at −3. The results include those changes, while the structures, the relaxation that follows a capture and the energy of any state that wasn't run there are the first cell's. A still larger cell might move (−2/−3) by up to as much again, either way.", "Not every state passed its checks in the larger supercell: at a charge of +1, a carrier that was held in the first cell didn't stay localised there. So that cell gives no settled energy at a charge of +1. Any figure for that charge is only rough, and takes its change from the nearest states that passed, as 0.00 eV at +1. That leaves the list of stable charges and the level (+1/0) unsettled.", "At so high a charge as −3, a cell of twice the volume isn't known to be more accurate than the first, so what rests on its change there is less sure.", "At a charge of −3 the electron has a wide orbital made of the band's own states, so that electron's energy is counted from the conduction-band bottom, and moves with it from r²SCAN to HSE06.", "At a charge of +1, with two unpaired electrons and 49% of the atoms' spin on one Mn, it has 6 O at 1.75 to 2.09 Å, where Mo had 6 O at 1.93 Å, and lies 0.3 Å off the site. At a charge of 0, with three unpaired electrons and 62% of the atoms' spin on one Mn, it has 6 O at 1.83 to 2.02 Å, where Mo had 6 O at 1.93 Å. At a charge of −2, with three unpaired electrons and 97% of the atoms' spin on one Mn, it has 6 O at 1.96 Å, where Mo had 6 O at 1.93 Å. At a charge of −3, with two unpaired electrons and 74% of the atoms' spin on one Mn, it has 6 O at 1.97 Å, where Mo had 6 O at 1.93 Å.", "The following capture's numbers are only for information, and aren't settled, since the energy of one of its two charges isn't. At a charge of 0 the defect can capture an electron from the conduction-band bottom, which frees 2.55 eV. The atoms then move, and give 0.83 eV to phonons, so the emission peaks at 1.72 eV. Of that relaxation, 0.35 eV is the correction for the cell's size, mostly for the ions' polarisation beyond it. The motion and its forces are only those within the cell. By the forces that set off that motion, the phonons' mean energy is 60 meV, and so the Huang–Rhys factor is 14. That makes the band 0.52 eV wide at half its height in the cold, and 0.58 eV at 300 K. The two states' parabolas cross 0.89 eV up, which is the classical barrier to capture without light. Any error in HSE06's gap passes into these energies. This capture is at the level (0/−1), 1.10 eV above the valence-band top and 2.55 eV below the conduction-band bottom. That isn't among the levels above, since the state at a charge of −1 seems to miss being stable by 0.00 eV (which isn't settled) where it comes nearest. In that state, with two unpaired electrons and 79% of the atoms' spin on one Mn, it has 6 O at 1.89 to 1.96 Å, where Mo had 6 O at 1.93 Å. Stiff modes rule the phonons' mean energy, so the Huang–Rhys factor is a lower bound. This isn't the light of a transition within Mn's own d or f shells, which wasn't calculated. The electron is taken from its band's edge, though by this method it first traps itself in this crystal, by 0.79 eV, which would lower the zero-phonon line by as much. In our tests in GaN, this method's emission peaks were 0.15 to 0.9 eV too low.", "At a charge of −3 at least one starting structure didn't settle, or rearranged the whole cell, and is left out. Where Mn has a partly filled d or f shell, its levels are less sure, since r²SCAN misplaces such a shell. The spin isn't settled, since in the first supercell, with one unpaired electron the charge of 0 lies only about 0.09 eV higher than with three.", "This method gives each carrier all of its band edge's move from r²SCAN to HSE06, or none of it, though a carrier may really take a part. Carriers that several atoms near the defect share, or that spread widely only in the larger supercell, are given none, which may leave the calculated state too low at a charge of +1, 0 and −1. Carriers in a wide orbital are given all of it, which raises the calculated state by 0.3 eV at a charge of −3, and may be too much. So the energy at a charge of +1, 0, −1 or −3 turns on that, and isn't settled. That leaves the list of stable charges and the levels (+1/0), (0/−2) and (−2/−3) unsettled.", "At a charge of −3, but for the move of the conduction-band bottom to HSE06's, electrons are bound hardly more deeply than in the perfect crystal, if at all, and may lie on the host. So that charge isn't counted. Whether a charge more negative than −2 is stable isn't known, since that turns on an energy that this method can't give.", "These numbers aren't settled, and are only for information. The charges that came out stable are +1, 0, −2 and −3. With the Fermi level at the valence-band top, the formation energy came out at 2.47 eV at a charge of +1, 3.13 eV at 0, 4.22 eV at −1 and 8.80 eV at −3.", "O₂ is taken as no richer than at 1000 K and 1 bar, and all else is at 0 K. With the Fermi level less than 0.99 eV below the conduction-band bottom its energy is below zero, so it would form until it had pushed the Fermi level back.", "By this method, the last hole at a charge of +1 is bound hardly more deeply, if at all, than one that traps itself in the perfect crystal, which gains 0.74 eV with its self-interaction avoided. So it may belong or pass to the host, and that charge may not be stable. By this method, the last two electrons at a charge of −2 leave the spin as it was, and this Mn's bonds about as long. So they may be a pair that the perfect crystal would trap too, which wasn't calculated, and that charge may not be the defect's own. Only the nearest neighbours are listed, so longer bonds may be left out. In such a compound of Mo, HSE06's gap may be too wide as well as too narrow, and the levels' depths err with it. The edges' error also passes into the formation energies of charged states, and of those with a shallow or localised carrier.", "At one or more charges, the potentials at the distant atoms, on which the correction for the supercell's size is aligned, disagree among themselves. So that correction is unusually uncertain there, and the values that it's likeliest to spoil aren't given."]}, "run_times": {"this_property": ["Our DFT code, r²SCAN single point (19 atoms, 54 k-points): 7 s on 4 vCPUs (Intel Xeon 6975P-C).", "Our DFT code, HSE06 single point with band energies (19 atoms, 54 k-points, bands at 5 k-points): 1.8 min on 16 vCPUs (AMD EPYC).", "Our DFT code, r²SCAN single point with band energies (19 atoms, 100 k-points, bands at 4 k-points): 10 s on 4 vCPUs (Intel Xeon Platinum 8488C).", "Our DFT code, r²SCAN DFPT Γ-point phonons, permittivity and Born charges with their ground state (19 atoms, 81 k-points, further k-points of its own for the field's response): 40 s on 16 vCPUs (AMD EPYC).", "pydefect, finite-size charge corrections, 34 runs: 1 to 4 s each on 4 vCPUs, summing to 88 s.", "Its runs, timed or not, include those on the perfect crystal, and any on an element, but not those behind its hull of competing phases."]}}